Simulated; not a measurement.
{"formula": "CsTl2Mn3Cl9", "space_group": "R-3m", "property": "refractive index and optical absorption", "method": {"name": "r²SCAN+U+rVV10 by independent particles, moved to HSE06's gap, without excitons, local fields, phonons or spin–orbit coupling", "program": "dft", "known_error": "We have no test on magnets, and in our tests on 54 other crystals with direct gaps over 1.2 eV, it missed the refractive index measured below the gap by 3% on average."}, "notes": ["In a magnet one shift for all transitions is crude, and those within an ion's own shell, which colour many such crystals, are missing. If p, d or f levels of Tl form a band edge, spin–orbit coupling mixes them, which can brighten a weak or forbidden transition, though not one that parity forbids, and can shrink the spread between polarisations.", "Spin–orbit coupling, which is left out, narrows the band gap by an estimated 0.35 eV, and may move the onsets by as much.", "The onsets share the error of HSE06's gap. In our tests on 44 magnetic insulators of 3d metals, HSE06 missed the measured gap, mostly an edge of absorption, by 0.7 eV on average, and was usually too wide.", "The remaining notes are on the crystal's structure and ground state.", "In our tests on five chlorides and bromides, the gap in r²SCAN with a U was up to 1.5 eV too narrow.", "With spin–orbit coupling a gap in r²SCAN+U+rVV10 is usually too narrow, so it needn't be nearer the real one than the gap without.", "r²SCAN+U+rVV10 can choose the wrong magnetic order, or give one to a crystal that really has none."], "caution": "The crystal's structure or ground state is in some doubt; see the notes after the results.", "structure": {"cell": {"a": 7.066, "c": 26.971}, "sites": [["Cs", "3a", 0, 0, 0], ["Tl", "6c", 0, 0, 0.2206], ["Mn", "3b", 0, 0, 0.5], ["Mn", "6c", 0, 0, 0.386], ["Cl", "9e", 0.5, 0, 0], ["Cl", "18h", 0.1642, 0.8358, 0.5561]], "relaxed_in": "r²SCAN+U+rVV10 (U = 1.7 eV on Mn)", "starting_structure": "a calculated one, made by putting other elements into a structure from the Materials Project or the Crystallography Open Database and relaxing it with the learned potential PET-OMat"}, "values": {"refractive_index_at_long_wavelengths": 1.88, "electronic_permittivity": 3.55, "refractive_index_at_589_nm": 1.92, "refractive_index_at_589_nm_by_polarisation": {"across c": 1.92, "along c": 1.93}, "birefringence_at_long_wavelengths": 0.003, "birefringence_at_589_nm": 0.003, "abbe_number": 31, "onset_of_direct_absorption_at_1_per_μm_eV": 4.99, "onset_above_band_gap_eV": 0.32, "onset_of_direct_absorption_at_10_per_μm_eV": 5.49, "direct_absorption_at_589_nm_per_μm": 0, "efficiency_of_an_ideal_solar_cell_0.5_μm_thick_by_direct_absorption_percent": 0.0}, "ground_state": {"method": "r²SCAN+U+rVV10", "program": "dft", "energy_above_hull_meV_per_atom": 20, "magnetic_order": "antiferromagnetic"}, "notes_on_the_results": {"notes": ["Every transition is moved up by 0.79 eV, which makes the least direct gap 4.69 eV, as in HSE06. That is also its band gap, to within 0.02 eV.", "The transition across r²SCAN+U+rVV10's least direct gap is forbidden or nearly so: its Kane energy 2|p|²/m is under 0.01 eV. The first transition at that point whose mean Kane energy is 1 eV or more lies 1.44 eV higher.", "Direct absorption that is under 1 per μm, but can still matter in a thick piece, begins at the least direct gap of 4.69 eV.", "Some polarisation reaches 1 per μm at 4.98 eV, and at 5.20 eV all of them do, a spread of 0.23 eV. By axis, it is first reached at 4.98 eV across c and 5.20 eV along c.", "Up to 12 eV, the mean ε₂, smoothed by 0.1 eV, has peaks of 5.7 at 6.8 eV, 3.5 at 8.7 eV and 3.6 at 9.8 eV.", "The remaining notes are on the crystal's structure and ground state.", "The ground state's band edges weren't searched for again with spin–orbit coupling, so its gap with that may be too wide."]}, "run_times": {"this_property": ["HSE06 single point with band energies (30 atoms, 16 k-points, bands at 2 k-points, spin-polarised): 93 s on 32 vCPUs (Intel Xeon).", "r²SCAN+U+rVV10 single point with independent-particle optics (30 atoms, 64 k-points, 313 bands, k·p interpolation between the k-points, spin-polarised): 3.7 min on 16 vCPUs (Intel Xeon).", "r²SCAN+U+rVV10 single point with independent-particle optics (30 atoms, 64 k-points, 1 k-point for the optics, 100 empty bands, spin-polarised): 45 s on 16 vCPUs (AMD EPYC).", "Together these used 2.0 vCPU-hours."]}}